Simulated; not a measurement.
{"formula": "MgNiGe2", "space_group": "P4/nmm", "property": "optical response and colour of a metal", "method": {"name": "r²SCAN", "program": "dft", "known_error": "In our tests on 21 metals, its reflectance near 633 nm missed the measured one by 4 percentage points in the median, but by 19 to 28 in copper, TiN and AuAl₂, and in an earlier test by 38 in VN."}, "notes": ["The spectrum is that of independent particles, without local fields or spin–orbit coupling. The free electrons' damping isn't calculated, but taken as 0.1 eV. The transitions between bands are smeared by 0.1 eV, and their lifetimes, which would smooth peaks and dips, are left out.", "A reflectance is a flat surface's at normal incidence, and the colour is that of its mirror reflection in daylight. They and ε are means over polarisations. The film is free-standing and has that mean ε, and the sunlight is AM1.5G. The sphere is far smaller than the wavelength, and a value for a range is a mean over photon energy. The dip is the lowest clear local minimum from 390 to 750 nm, and its place is only rough.", "The lowest plasmon is taken as the first energy at which ε₁ rises through zero with an ε₂ under 2, or under 5 if that zero is sharp. The strongest peak of energy loss can lie far higher. Over 8 eV ε₁ often grazes zero, so the plasmon can be many eV wide, and another zero could have counted. Its energy hasn't been tested against measurement."], "structure": {"origin_choice": 2, "cell": {"a": 3.743, "c": 9.003}, "sites": [["Mg", "2c", 0.25, 0.25, 0.2673], ["Ni", "2c", 0.25, 0.25, 0.8273], ["Ge", "2a", 0.75, 0.25, 0], ["Ge", "2c", 0.25, 0.25, 0.5657]], "relaxed_in": "r²SCAN", "starting_structure": "a calculated one from the Alexandria database"}, "values": {"unscreened_plasma_energy_of_free_electrons_eV": 5.96, "least_unscreened_plasma_energy_over_polarisations_eV": 2.74, "polarisation_of_plasmon_and_onset": "across c", "lowest_plasmon_eV": 16.5, "interband_onset_eV": null, "reflectance_percent": {"450 nm": 59, "550 nm": 55, "633 nm": 52, "650 nm": 52}, "permittivity_at_633_nm": {"ε1": 6.7, "ε2": 18}, "dip_in_reflectance": {"wavelength_nm": 650, "reflectance_percent": 52}, "interband_ε2": {"0.5 eV": 24, "0.75 eV": 24, "1 eV": 34, "1.25 eV": 18, "1.5 eV": 15, "2 eV": 18, "3 eV": 17, "5 eV": 10}, "colour_CIELAB": {"L*": 79, "a*": -3, "b*": -3, "C*": 4}, "sunlight_absorbed_by_an_opaque_piece_percent": 39, "daylight_through_a_10_nm_film_percent": 19, "width_of_hyperbolic_range_eV": 0.08, "absorption_of_a_small_sphere_in_water_um2_per_um3": {"400 to 700 nm": 13, "700 to 1350 nm": 4.6}, "mean_interband_ε2_from_800_to_2500_nm": 23}, "ground_state": {"method": "r²SCAN", "program": "dft", "energy_above_hull_meV_per_atom": 104, "magnetic_order": "none"}, "notes_on_the_results": {"notes": ["The free electrons' plasma energy is 5.96 eV (7.0 across c and 2.7 along c). The plasmon is given for light polarised across c, where the crystal conducts best. With the transitions between bands, the lowest plasmon lies at 16.50 eV, where that polarisation's ε₁ rises through zero and ε₂, with the free electrons' part, is 0.36.", "Up to 8 eV, the mean ε₂ of the transitions between bands has local peaks of 36 at 1.0 eV and 26 at 2.4 eV. For light polarised across c, the ε₂ of the transitions between bands is already over 1 at 0.3 eV, the lowest energy that is looked at, so no onset is given. A clear window, in which it stays under 1 just above the plasmon, is looked for only where the plasmon lies under 5 eV.", "At 633 nm, by axis, ε is −1.4 + 18i across c and 23 + 18i along c. Depending on the polarisation, it reflects 54% across c and 49% along c, a contrast of 4 points by the unrounded values.", "The absorption of a small sphere of it in water has no strong, clear peak between 0.5 and 5 eV, but rises to 50 μm² per μm³ by 5 eV. The sphere's plasmon needs ε₁ near −3.5 and a small ε₂.", "From 1.31 eV to 1.39 eV the crystal is hyperbolic: ε₁ is negative for one polarisation and positive for another, and in both larger in size than ε₂. The loss matters least at 1.35 eV, where ε is −22 + 20i across c and 14 + 13i along c. Its lower end is set by the positive ε₁, and just beyond it ε is 14 + 14i along c. Its upper end is set by the negative ε₁, and just beyond it ε is −19 + 19i across c.", "The remaining notes are on the crystal's structure and ground state.", "Another structure of this formula, one from Alexandria in space group Cmcm, lies 18 meV per atom below the crystal."]}, "run_times": {"this_property": ["r²SCAN single point with independent-particle optics (8 atoms, 486 k-points, 107 bands, k·p interpolation between the k-points): 88 s on 4 vCPUs (Intel Xeon)."]}}